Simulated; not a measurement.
{"formula": "CrSnF4", "space_group": "C2/c", "property": "electric field gradients and quadrupole couplings", "method": {"name": "r²SCAN+U (U = 1 eV on Cr)", "program": "dft", "known_error": "In our tests on 74 crystals, none a known magnet or with a U, 83 quadrupole couplings lay typically 10% from the measured ones, but small ones can be far off, and in four salts with nearly degenerate d orbitals Fe's Mössbauer splittings were mostly 1.6 to 3 times too large."}, "notes": ["The gradients are for atoms at rest. Vzz is the tensor's principal value of largest size. A coupling is the size of eQVzz/h, for the isotope's tabulated quadrupole moment Q (Stone, IAEA, INDC(NDS)-0833, 2021). A site's number counts its element's sites in the structure's order.", "Spin–orbit coupling is left out, which can move the gradients at and beside Sn. In our tests it moved some heavy elements' by next to nothing, and Bi's in Bi₂Se₃ by over half.", "The gradients are those of the magnetic state, whose order, uneven filling of the orbitals or slight distortion can give a site a gradient or an asymmetry that the structure's symmetry forbids. Where it makes a site's atoms differ, the largest is given. An NQR line leaves out the hyperfine field of that order, which would split it.", "The remaining notes are on the crystal's structure and ground state.", "In our tests on five chlorides and bromides, the gap in r²SCAN with a U was up to 1.5 eV too narrow. We have tested no fluoride, whose gap may be several eV too narrow.", "r²SCAN+U can choose the wrong magnetic order, or give one to a crystal that really has none."], "caution": "Some of these results are doubtful; see the notes after them.", "values": {"sites": {"Cr": {"Vzz_1e21_V_per_m2": -3.34, "asymmetry": 0.37, "Vzz_axis": "at 87° to its shortest bond (to F)", "isotope": "53Cr", "quadrupole_coupling_size_MHz": 12.1, "highest_NQR_line_MHz": 6.19}, "Sn": {"Vzz_1e21_V_per_m2": -23.0, "asymmetry": 0.28}, "F1": {"Vzz_1e21_V_per_m2": 6.47, "asymmetry": 0.96}, "F2": {"Vzz_1e21_V_per_m2": 7.42, "asymmetry": 0.71}}}, "structure": {"cell": {"a": 14.036, "b": 4.958, "c": 5.358, "beta": 111.41}, "sites": [["Cr", "4c", 0.25, 0.25, 0], ["Sn", "4e", 0, 0.2471, 0.25], ["F", "8f", 0.0855, 0.072, 0.9926], ["F", "8f", 0.1969, 0.4381, 0.6484]], "relaxed_in": "r²SCAN+U (U = 1 eV on Cr)", "starting_structure": "a calculated one from the Alexandria database"}, "ground_state": {"method": "r²SCAN+U", "program": "dft", "energy_above_hull_meV_per_atom": 81, "magnetic_order": "antiferromagnetic"}, "notes_on_the_results": {"notes": ["By Löwdin's projections, Cr's d orbitals hold 4.38 electrons, and dxy + dx²−y² − (dxz + dyz)/2 − dz² is −0.66, with z along the axis of Vzz. These counts move charge from anions to cations, so they compare only between sites with like neighbours, and to about 0.03 electron. A positive imbalance makes Vzz more positive, but uneven p orbitals, which aren't counted, often outweigh it.", "Where the asymmetry is near 1, Vzz's sign and axis say little.", "The remaining notes are on the crystal's structure and ground state.", "The crystal's relaxation began in space group P-1 with 12 atoms in the primitive cell, and ended within 0.03 Å of the higher symmetry of space group C2/c.", "The electrons with a U may settle in several states, and this is the lowest that a search found in this cell."]}, "run_times": {"this_property": ["r²SCAN+U single point with electric field gradients (24 atoms, 120 k-points, spin-polarised): 43 s on 16 vCPUs (AMD EPYC).", "r²SCAN+U single point (24 atoms, 120 k-points, spin-polarised): 45 s on 16 vCPUs (AMD EPYC).", "Together these used 23 vCPU-minutes."]}}